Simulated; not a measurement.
{"formula": "Cs2Al2As2O7", "space_group": "Imm2", "property": "surface energy and band edges", "of": {"face": "(0 1 1)", "terminations": ["half a plane of O, with Cs at 1.56 Å beneath it as cut", "half a plane of O, with Cs at 0.80 Å beneath it as cut"]}, "method": {"name": "r²SCAN on a slab, with HSE06 for the band edges that are marked so", "program": "dft", "known_error": "We haven't tested such a face's values against measurement."}, "notes": ["The cut leaves half of one plane on each side, and a face that ends in a whole plane can have very different values.", "The cut breaks 13.6 Cs–O (3.14 to 3.35 Å), 2.7 Cs–As (3.86 Å), 1.4 Al–O (1.77 Å) and 1.4 As–O (1.76 Å) bonds per nm², for the two new faces together.", "The slab's two sides differ, so its energy and stress are their means, and any pair of numbers is in the order of the terminations.", "The slab is bare and stoichiometric. A learned potential (PET-OMat) chose its cut and starting positions, from which r²SCAN relaxed it, with its middle held. A reconstruction may have been missed.", "The remaining notes are on the crystal's structure and ground state.", "The gap in r²SCAN is typically 20 to 30% too narrow, by our tests."], "caution": "Some of these results are doubtful; see the notes after them.", "values": {"mean_surface_energy_J_per_m2": 0.86, "ionisation_energy_eV": null, "electron_affinity_eV": null, "mean_tensile_surface_stress_averaged_over_directions_N_per_m": 0.2, "outer_atoms_move_out_from_slab_middle_A": [{"O": -0.05}, {"O": -0.01}]}, "structure": {"cell": {"a": 5.485, "b": 10.058, "c": 8.894}, "sites": [["Cs", "2a", 0, 0, 0], ["Cs", "2b", 0, 0.5, 0.1463], ["Al", "4d", 0, 0.162, 0.406], ["As", "4d", 0, 0.2984, 0.7269], ["O", "2a", 0, 0, 0.3429], ["O", "4d", 0, 0.1608, 0.6049], ["O", "8e", 0.2433, 0.2464, 0.8437]], "relaxed_in": "r²SCAN", "starting_structure": "a calculated one from the Materials Project", "slab": {"atoms": 78, "thickness_A": 20.0, "surface_cell": {"a": 7.25, "b": 10.62, "gamma": 73.0}}}, "ground_state": {"method": "r²SCAN", "program": "dft", "energy_above_hull_meV_per_atom": 0, "magnetic_order": "none"}, "notes_on_the_results": {"notes": ["Once relaxed, the slab seems to have an electric field inside, which tilts its levels from one face to the other. So its levels are unreliable, and aren't given as values.", "Relaxing moves O atoms by up to 1.0 Å, so the values are of a face that has rearranged, and may no longer end as it was cut.", "The slab has a gap of at most 0.3 eV, because its faces have states of their own or charge passes between them. Moments or a larger reconstruction could widen the gap and lower the energy.", "Another cut of this face, which the learned potential puts about as low or lower, wasn't calculated to the end or failed a check."]}, "run_times": {"this_property": ["The learned potential PET-OMat, first guess at the structure, which DFT may not use (13 atoms): 15 s on 4 vCPUs (AMD EPYC).", "The learned potential PET-OMat, screening and relaxations of candidate slabs, 3 runs (at most 128 atoms): from 2.8 min (1 face) to 19 min (12 faces) on 16 vCPUs (AMD EPYC), summing to 27 min.", "r²SCAN single point, 35 runs: from 13 s (52 atoms, 6 k-points, cell with vacuum) to 9.1 min (130 atoms, 32 k-points, cell with vacuum) on 16 vCPUs (AMD EPYC), summing to 53 min.", "r²SCAN single point, 8 runs: from 10 s (13 atoms, 4×4×4 k-mesh) to 34 s (26 atoms, 40 k-points) on 4 vCPUs (AMD EPYC), summing to 3.3 min.", "r²SCAN relaxation in a fixed cell, 14 runs (cell with vacuum): from 26 s (52 atoms, 6 k-points, 5 steps) to 4.6 min (78 atoms, 20 k-points, 9 steps) on 16 vCPUs (AMD EPYC), summing to 24 min.", "r²SCAN single point with band energies, 6 runs (cell with vacuum): from 55 s (52 atoms, 12 k-points, bands at 22 k-points) to 5.3 min (78 atoms, 48 k-points, bands at 17 k-points) on 16 vCPUs (AMD EPYC), summing to 20 min.", "r²SCAN single point with band energies (13 atoms, 32 k-points, bands at 1 k-point): 10 s on 4 vCPUs (AMD EPYC).", "HSE06 single point with band energies (13 atoms, 32 k-points, bands at 2 k-points): 51 s on 16 vCPUs (Intel Xeon).", "HSE06 single point, 6 runs (cell with vacuum): from 65 s (39 atoms, 6 k-points) to 2.8 min (78 atoms, 4 k-points) on 16 vCPUs (AMD EPYC), summing to 13 min.", "Together these used 37 vCPU-hours.", "These runs were for 9 cuts of its faces together."]}}